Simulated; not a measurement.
{"formula": "Y2Hf2Sn2N", "space_group": "I4/mmm", "property": "Mössbauer parameters", "of": {"nucleus": "119Sn"}, "method": {"name": "r²SCAN", "program": "dft", "known_error": "In our tests its isomer shifts missed 27 measured ones by 0.12 mm/s on average, and its splittings were typically a quarter off, and too large for tin(II)."}, "notes": ["The parameters are for atoms at rest. Velocities are for the γ ray of 23.87 keV. The splitting has the sign of eQVzz, for the excited level's tabulated quadrupole moment Q of −132 mb (Stone, IAEA, INDC(NDS)-0833, 2021).", "The isomer shift is against CaSnO₃ or SnO₂, from the density at the nucleus by a straight line that is fitted to the measured shifts of 27 sites. How well it ranks similar crystals hasn't been tested.", "Spin–orbit coupling is left out, which can move the gradients at and beside Hf and Sn. In our tests it moved some heavy elements' by next to nothing, and Bi's in Bi₂Se₃ by over half."], "structure": {"cell": {"a": 4.389, "c": 16.045}, "sites": [["Y", "4e", 0, 0, 0.1649], ["Hf", "4c", 0, 0.5, 0], ["Sn", "4e", 0, 0, 0.3644], ["N", "2a", 0, 0, 0]], "relaxed_in": "r²SCAN", "starting_structure": "a calculated one from the Alexandria database"}, "values": {"sites": {"Sn": {"isomer_shift_mm_per_s": 1.73, "quadrupole_splitting_mm_per_s": 0.21, "Vzz_1e21_V_per_m2": -2.56, "asymmetry": 0, "Vzz_axis": "along c (towards a neighbouring Y)"}}}, "ground_state": {"method": "r²SCAN", "program": "dft", "energy_above_hull_meV_per_atom": 38, "magnetic_order": "none"}, "notes_on_the_results": {"notes": ["By Löwdin's projections, Sn's valence shell holds 1.33 s and 3.23 p electrons, of which the p orbital along the axis of Vzz holds 1.12 electrons, and the two across it 1.05 each on average. These counts move charge from anions to cations, so they compare only between sites with like neighbours, and to about 0.03 electron. In our tests an imbalance of under 0.2 electron followed the gradient poorly. In a few test crystals an s electron was worth about +3.6 mm/s of shift, and a p electron −0.4."]}, "run_times": {"this_property": ["r²SCAN single point with electric field gradients (7 atoms, 2,700 k-points): 14 s on 16 vCPUs (AMD EPYC).", "r²SCAN single point with electric field gradients (7 atoms, 1,200 k-points): 23 s on 4 vCPUs (AMD EPYC).", "r²SCAN single point (7 atoms, 576 k-points): 17 s on 4 vCPUs (AMD EPYC).", "Together these used 6.4 vCPU-minutes."]}}